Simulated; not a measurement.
{"formula": "La2ZnIn", "space_group": "P4/mmm", "property": "Bader charges", "method": {"name": "r²SCAN, with Bader's analysis of the density", "program": "our DFT code", "known_error": "In our tests on over 100 crystals, our DFT code's and VASP's mean charges of an element differed by 0.01 e in the median, and by about 0.3 e at most, in perchlorates, where our DFT code's match a calculation with all the electrons."}, "notes": ["A Bader charge is not an oxidation state: in a salt it's usually smaller, and in an alloy it also counts how the atoms share the space.", "Our own script averages the atoms' charges, and gives any maximum of the density on a bond between two like atoms of a non-metal or metalloid to those atoms.", "Electrons between the atoms, as in an electride, count as an atom's unless the density has a maximum there."], "caution": "The crystal's structure or ground state is in some doubt; see the notes after the results.", "structure": {"cell": {"a": 3.836, "c": 7.798}, "sites": [["La", "2g", 0, 0, 0.229], ["Zn", "1c", 0.5, 0.5, 0], ["In", "1d", 0.5, 0.5, 0.5]], "relaxed_in": "r²SCAN", "starting_structure": "a calculated one, made by putting other elements into a structure from the Materials Project or the Crystallography Open Database and relaxing it with the learned potential PET-OMat"}, "values": {"mean_charges_e": {"La": 1.16, "Zn": -1.15, "In": -1.16}, "mean_basin_volumes_Å3": {"La": 26.0, "Zn": 27.4, "In": 35.4}}, "ground_state": {"method": "r²SCAN", "program": "our DFT code", "energy_above_hull_meV_per_atom": 21, "magnetic_order": "none"}, "notes_on_the_results": {"notes": ["The remaining notes are on the crystal's structure and ground state.", "Learned potentials relaxed some other structures of this formula and put them higher, and DFT didn't calculate them, so one may still be lower."]}, "run_times": {"this_property": ["Our DFT code, r²SCAN single point with Bader charges (4 atoms, 1,728 k-points): 25 s on 4 vCPUs (AMD EPYC)."]}}